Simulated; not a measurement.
{"formula": "Ca5CdPb3", "space_group": "P6_3/mcm", "property": "band gap", "method": {"name": "HSE06, without phonons or spin–orbit coupling", "program": "dft", "known_error": "In our tests HSE06 closed several narrow gaps, of up to 0.3 eV, and an optical one of 0.75 eV. A zero can also be false where the real crystal has a lower symmetry."}, "values": {"band_gap_eV": 0.0, "band_gap_with_spin_orbit_eV": null}, "structure": {"cell": {"a": 9.53, "c": 6.914}, "sites": [["Ca", "4d", "1/3", "2/3", 0], ["Ca", "6g", 0.2844, 0, 0.25], ["Cd", "2b", 0, 0, 0], ["Pb", "6g", 0.6231, 0, 0.25]], "relaxed_in": "r²SCAN", "starting_structure": "a calculated one from the Materials Cloud three-dimensional crystals database, as copied in the data set Massive Atomic Diversity"}, "ground_state": {"method": "r²SCAN", "program": "dft", "energy_above_hull_meV_per_atom": 38, "band_gap_eV": 0.0, "band_gap_with_spin_orbit_eV": 0.0, "magnetic_order": "none"}, "notes_on_the_results": {"notes": ["HSE06 with spin–orbit coupling wasn't run, since so plain a metal would have no gap with it either."]}, "run_times": {"this_property": ["HSE06 single point with band energies (18 atoms, 36 k-points, bands at 9 k-points): 52 s on 32 vCPUs (AMD EPYC)."]}}